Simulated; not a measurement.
{"formula": "Au2Zn", "space_group": "Immm", "property": "orbital make-up of the electronic states", "method": {"name": "r²SCAN, with Löwdin's projections of the states", "program": "our DFT code", "known_error": "In our tests on 61 crystals, our DFT code and VASP agreed within 0.05 eV on a centre and 1 point on a share nine times in ten, but another choice of orbitals often changes a share by 10 to 60% of itself, and typically moves a centre by 0.1 eV, or by 0.3 for an early metal's d and 0.7 for a metal's p."}, "notes": ["Our DFT code projects the states on free atoms' orbitals, made orthogonal by Löwdin's method, and our own script averages over energy, so counts and shares are approximate.", "A shell's centre is the mean energy of the middle 80% of its filled states, over all its element's atoms, and its marks are the means around their 10% and 90% points. Its count includes its share of the bonds, so a formally empty shell has one too.", "In our tests against measurement (in arXiv:1505.05245 and arXiv:2007.11150), r²SCAN put the d states of Zn and Cd 1.6 to 3.2 eV too high.", "Energies are from the Fermi level, and states are counted down to −12 eV, or −17 for Zn 3d. A shell may have gaps between its marks, so its centre is a mean and needn't be a level. Weight in a distant band can pull a mark far out, and the centre too.", "Densities of states are of both spins, and are converged to about 5%, except beside narrow peaks and in dips. Those at the Fermi level are averaged over about 0.1 eV, so beside a steep edge they take in its tail.", "These states are calculated without spin–orbit coupling, which would split Au 5d."], "caution": "Some of these results are doubtful; see the notes after them.", "structure": {"cell": {"a": 2.996, "b": 3.409, "c": 9.559}, "sites": [["Au", "4i", 0, 0, 0.3465], ["Zn", "2a", 0, 0, 0]], "relaxed_in": "r²SCAN", "starting_structure": "a calculated one from the Alexandria database"}, "values": {"filled_shells": {"Au 5d": {"electrons_per_atom": 9.8, "centre_eV": -4.78, "lower_mark_eV": -6.8, "upper_mark_eV": -3.1}, "Zn 3d": {"electrons_per_atom": 10.0, "centre_eV": -7.85, "lower_mark_eV": -8.2, "upper_mark_eV": -6.7}}, "states_at_the_fermi_level_per_eV_per_atom": 0.25, "mean_states_per_eV_per_atom_in_ranges_from_the_fermi_level": {"−1.5 to 0 eV": 0.27, "−0.3 to 0 eV": 0.25, "0 to 0.3 eV": 0.24, "0 to 1.5 eV": 0.23}, "shares_at_the_fermi_level_percent": {"Au 5d": 17, "Zn 3d": 1, "the rest": 82}, "states_at_the_fermi_level_per_eV_per_atom_of_its_element": {"Au 5d": 0.063, "Zn 3d": 0.006}}, "ground_state": {"method": "r²SCAN", "program": "our DFT code", "energy_above_hull_meV_per_atom": 6, "magnetic_order": "none"}, "notes_on_the_results": {"notes": ["Within 1.5 eV of the Fermi level the density of states, per eV and atom and averaged over about 0.1 eV, is highest (0.29) at −1.35 eV. Within 1.5 eV of the Fermi level it is lowest (0.22) at +1.45 eV.", "The rest of the states lies in shells that aren't named, such as most elements' outer s, or in no orbital, as between the atoms. At the Fermi level it is so large that the named shells are a poor description. Most metals' empty p shells aren't projected on, so their neighbours' counts and shares take in part of that weight."]}, "run_times": {"this_property": ["Our DFT code, r²SCAN single point with density of states (3 atoms, 12×12×12 k-mesh, 23×23×23 k-mesh for the density of states): 14 s on 16 vCPUs (Intel Xeon)."]}}